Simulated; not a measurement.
{"formula": "CeAg2Br8", "space_group": "C2/m", "property": "Bader charges", "method": {"name": "r²SCAN+rVV10, with Bader's analysis of the density", "program": "our DFT code", "known_error": "In our tests on over 100 crystals, our DFT code's and VASP's mean charges of an element differed by 0.01 e in the median, and by about 0.3 e at most, in perchlorates, where our DFT code's match a calculation with all the electrons."}, "notes": ["Sites are numbered by element in the order of the structure's list, and are given only where an element's atoms differ by 0.05 e or more.", "A Bader charge is not an oxidation state: in a salt it's usually smaller, and in an alloy it also counts how the atoms share the space.", "Our own script averages the atoms' charges, and gives any maximum of the density on a bond between two like atoms of a non-metal or metalloid to those atoms.", "The remaining notes are on the crystal's structure and ground state.", "r²SCAN leaves the 4f electron of trivalent Ce at the Fermi level, which can make an insulator a metal. A partly filled 4f shell has several states in r²SCAN, and a calculation can end in one that is up to 0.1 eV per atom above the lowest."], "caution": "The crystal's structure or ground state is in some doubt; see the notes after the results.", "values": {"mean_charges_e": {"Ag": 0.47, "Ce": 2.02, "Br": -0.37}, "charges_of_unlike_sites_e": {"Br1": -0.48, "Br2": -0.04, "Br3": -0.48}, "mean_basin_volumes_Å3": {"Ag": 20.9, "Ce": 18.6, "Br": 36.6}}, "structure": {"cell": {"a": 10.869, "b": 10.638, "c": 6.824, "beta": 111.35}, "sites": [["Ag", "4i", 0.1454, 0, 0.6056], ["Ce", "2a", 0, 0, 0], ["Br", "4i", 0.254, 0, 0.3223], ["Br", "4i", 0.4269, 0, 0.8237], ["Br", "8j", 0.0833, 0.1915, 0.7988]], "relaxed_in": "r²SCAN+rVV10", "starting_structure": "a calculated one from the Alexandria database"}, "ground_state": {"method": "r²SCAN+rVV10", "program": "our DFT code", "energy_above_hull_meV_per_atom": 59, "magnetic_order": "none"}, "notes_on_the_results": {"notes": ["The basins leave out 4% of the cell, where the density is under 0.001 electrons per bohr³.", "The remaining notes are on the crystal's structure and ground state.", "At its size, the gap in r²SCAN+rVV10 is typically 20 to 40% too narrow, by our tests, and can be under half the real one.", "Its Ce comes out tetravalent, with no moment, which is doubtful in a compound without N, O, F or Cl: in our tests Ce was trivalent in all 30 such compounds that had a gap and a measured structure, though most of their formulas ask for that. So the real crystal, if it exists, may have moments on Ce, and then a narrower gap or none, whatever the method's usual error."]}, "run_times": {"this_property": ["Our DFT code, r²SCAN+rVV10 single point with Bader charges (11 atoms, 120 k-points): 24 s on 16 vCPUs (AMD EPYC)."]}}